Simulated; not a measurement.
{"property": "adsorption energy", "adsorbate": "GaMe3", "adsorbate_name": "trimethylgallium", "adsorbate_formula": "C3H9Ga", "surface": "amorphous SiO₂ with 4.1 OH per nm²", "series": ["Adsorption of compounds of Ga on amorphous SiO₂ with 4.1 OH per nm², changing the ligands", "Adsorption of the compounds MMe3 on amorphous SiO₂ with 4.1 OH per nm², changing the central atom M", "Adsorption of GaMe3 on hydroxylated amorphous oxides, changing the oxide", "Adsorption of GaMe3 on hydroxylated SiO₂, changing its form and face", "Adsorption of GaMe3 on the metals, nitrides and oxides that meet in selective deposition, changing the surface", "Adsorption of GaMe3 on amorphous SiO₂, changing how the surface is ended"], "definition": "The energy of the slab with one adsorbate, less those of the relaxed clean slab and the free adsorbate, so that a negative one means binding. It has no zero-point, thermal or spin–orbit term.", "method": "Plane-wave PAW DFT, with a dipole correction and Gaussian smearing of 0.01 eV, extrapolated to none. r²SCAN+rVV10 relaxed the slabs at a cutoff of 570 eV with the Γ point. rev-vdW-DF2, RPBE-D3, HSE06-D3 and ωB97M-V are self-consistent single points on those structures, at 510 eV (570 for ωB97M-V). D3 is the dftd3 library's, with zero damping for RPBE and Becke–Johnson damping for HSE06. The free adsorbate is in a box, at Γ, relaxed from a conformer that the learned potential OrbMol chose. The DFT code's cutoffs are the middle of a smooth edge, and its single points have its search for lower electronic states. The slab's runs have no spin, and that with the adsorbate was tested for a magnetic state.", "slab": "The slab was cut from a glass that the learned potential PET-MAD-S 1.6 quenched from the melt, and that r²SCAN+rVV10 relaxed to zero stress. Its lower part is held, and the cut bonds there are capped with H or OH. That potential chose which silanols to condense, and annealed the top, and r²SCAN+rVV10 then chose among several forms. Its cell has 60 O, 29 Si and 12 H, and one adsorbate on one side, which is 0.69 per nm².", "search": "The learned potential PET-MAD with D3 and another learned potential proposed poses from 240 starts and 48 further moves. DFT took a few steps in 10 trials, and went on to relax 4. The search was for the whole molecule, and didn't look for its reactions, whose products may lie much lower. Starts were put in contact, so a barrier may lie between the gas and a structure here.", "known_errors": "Against 14 measured energies of small molecules on hydroxylated silica, r²SCAN+rVV10 failed our check. It missed them by 0.51 eV on average (95% of their mean), mostly binding too strongly, and changes between like cases by 0.30 eV (326%). The other methods' errors in the energies were 83% in rev-vdW-DF2, 78% in RPBE-D3, 101% in HSE06-D3 and 93% in ωB97M-V. All but one of those cases set a powder against the best site of a small patch of glass, which has deep hollows and strained Si. They leave out additions across a Si–O bond, by a rule made after the first results. On quartz, the one crystal, r²SCAN+rVV10's error was 5%. None of those adsorbates had Ga. In 76 adsorptions of molecules on silicon and, less often, its oxide and nitride, mostly weak ones, the mean differences from our values corrected to CCSD(T) were 8% (0.05 eV) for r²SCAN+rVV10, 10% for rev-vdW-DF2, 12% for ωB97M-V, 15% for RPBE-D3 and 17% for HSE06-D3. In 70 random cases, two searches that were at least as thorough as this one differed by over 0.05 eV in five (by up to 1.2 eV, or about 50%), and in a sixth only one of them found a minimum with the molecule whole. So a lower structure is missed in a few per cent or more. In 25 cases, 1.3 to 2 times the area moved the energy by 0.02 eV on average (1%), and 0.19 at most. In 27 cases on nine crystalline faces, a slab half as thick again moved it by 0.01 eV on average (1%) and 0.08 at most, but on rutile TiO₂(110) the thickness moved it by up to 0.3 eV (12%). ", "notes": ["This is one patch of 1.5 nm² of one glass, whose sites differ from each other and from other patches'. It has strained small rings, and hollows about 5 Å deep.", "The energies here count from a higher, metastable form."], "adsorption_energy_eV": {"r²SCAN+rVV10": -0.8, "rev-vdW-DF2": -0.57, "RPBE-D3": -0.53, "HSE06-D3": -0.73, "ωB97M-V": -0.8}, "agreement": "The 5 functionals agree on the sign. They span 0.27 eV, or 34% of r²SCAN+rVV10's value.", "log10_of_the_desorption_rate_per_s": {"about": "Only an estimate, which takes the binding energy for the barrier. Its prefactor of 1e16 per second is assumed, and could be off by two or three powers of ten. Each 0.1 eV of error in the energy is about another, and r²SCAN+rVV10 mostly binds too strongly, so the true rate is probably higher, and may lie outside the range. A reaction may come first.", "150 °C": {"r²SCAN+rVV10": 6, "range_over_the_functionals": [6, 10]}, "300 °C": {"r²SCAN+rVV10": 9, "range_over_the_functionals": [9, 11]}}, "in_r²SCAN+rVV10": {"geometry": {"about": "A bond here is a distance within 0.4 Å of the sum of two covalent radii, or 0.3 Å with H, and a partial one within about 0.7 Å.", "binding": "Its Ga is near enough to the surface's O for a long or partial bond.", "bonds_to_the_surface": {"adsorbate Ga (which had bonds to 3 C) to surface O (which had bonds to 1 H and 1 Si)": {"ang": [2.28], "bond_index_ICOBI": [0.25]}}, "height_of_its_lowest_C_over_the_outermost_O_ang": 0.9, "its_most_changed_bonds_free_and_adsorbed_ang": {"Ga–C": [[1.96, 1.979], [1.96, 1.977], [1.96, 1.959]]}, "angles_free_and_adsorbed_deg": {"at its bonded Ga": [[119.9, 120.0, 120.1], [116.3, 118.6, 120.8]]}, "largest_move_in_the_slab_but_for_H_ang": {"O": 1.93}, "shortest_distance_to_its_periodic_images_ang": 7.27}, "parts_of_the_energy_eV": {"straining_the_slab": 0.18, "straining_the_adsorbate": 0.13, "joining_the_two_in_those_shapes": -1.11}, "rVV10's_term_within_the_whole_eV": -0.32, "bader_charges_e": {"net_on_the_adsorbate's_atoms": 0.02, "at_its_closest_bonds_before_and_after": {"adsorbate Ga (which had bonds to 3 C)": [1.31, 1.38], "surface O (which had bonds to 1 H and 1 Si)": [-1.45, -1.45]}}, "dipole_of_the_free_adsorbate_debye": 0.0, "shift_of_the_vacuum_level_on_adsorption_eV": -0.18, "other_relaxed_structures": [{"binding": "Its Ga is bonded to 1 O of the surface.", "closest_bonds": ["adsorbate Ga (which had bonds to 3 C) to surface O (which had bonds to 1 H and 1 Si), 2.20 Å"], "energy_from_the_same_zero_eV": -0.8}], "structure": {"about": "In Å, from the slab's nearest atom, with z along the outward normal.", "cell_ang": [[12.048, 0.0, 0.0], [-0.184, 12.041, 0.0], [0.0, 0.0, 32.0]], "adsorbate": ["Ga 0.18 3.86 1.11", "C -0.07 1.90 0.96", "H -0.81 1.73 0.17", "H -0.43 1.46 1.89", "H 0.90 1.46 0.70", "C 2.05 4.50 1.24", "H 2.53 4.09 2.13", "H 2.05 5.59 1.32", "H 2.64 4.17 0.38", "C -1.25 5.01 1.79", "H -1.12 6.06 1.51", "H -2.24 4.68 1.48", "H -1.21 4.96 2.88"], "nearest_atoms_of_the_slab": ["H 0.00 0.00 0.00", "H 3.71 6.15 0.40", "O -0.06 4.16 -1.14", "O 0.23 -0.79 -0.52", "O 2.49 0.47 -1.20", "O -2.64 4.45 -1.17", "O 3.86 6.72 -0.36", "H 0.77 4.14 -1.63", "O 3.14 4.96 -2.23", "O -1.20 6.60 -1.21", "O 1.34 6.76 -1.31", "Si 2.90 6.48 -1.64", "O -0.08 8.58 0.06", "Si 1.42 -0.70 -1.62", "Si -1.28 5.09 -1.73", "Si 0.00 7.70 -1.27", "O 4.94 1.51 -0.70", "O -0.78 1.65 -3.58"]}}, "orbital_levels_from_the_vacuum_eV": {"about": "A thin slab's edges differ from a thick crystal's, and may be those of either face. An empty level within 1.2 eV of the vacuum is left out.", "r²SCAN+rVV10": {"clean_slab_over_the_whole_zone": {"highest_filled": -8.15, "lowest_empty": -1.94}, "free_adsorbate": {"highest_filled": -6.41}, "with_the_adsorbate_on_the_mesh": {"highest_filled": -6.32, "lowest_empty": -1.76, "shares_of_those_on_the_adsorbate": [0.97, 0.04]}}, "HSE06": {"clean_slab_over_the_whole_zone": {"highest_filled": -9.09, "lowest_empty": -1.75}, "free_adsorbate": {"highest_filled": -7.02}, "with_the_adsorbate_on_the_mesh": {"highest_filled": -6.9, "lowest_empty": -1.57, "shares_of_those_on_the_adsorbate": [0.98, 0.05]}}}, "runs_below": "They are those on the slab with its adsorbate, and any that ran out of memory. The references' had like inputs, and are left out with their warnings. The first steps were stopped after six on purpose, which the DFT code can call a failure.", "run_times": ["relaxations with a learned potential, and not DFT (114 atoms): 46 s on one shared H100.", "search for poses with the learned potential PET-MAD-S 1.6.0 and D3 (114 atoms): 1,861 s on 16 vCPUs (AMD EPYC).", "r²SCAN+rVV10 first steps from several poses in the DFT code, 3 runs (114 atoms): 157 to 425 s each on 8 vCPUs (AMD EPYC, Intel Xeon).", "r²SCAN+rVV10 relaxation, 4 runs (114 atoms): 38 to 245 s each on 8 vCPUs (AMD EPYC).", "r²SCAN+rVV10 single point, 2 runs (114 atoms): 124 to 223 s each on 8 vCPUs (AMD EPYC).", "rev-vdW-DF2 and RPBE single points (114 atoms): 52 s on 8 vCPUs (AMD EPYC).", "HSE06 single point (114 atoms): 12 s on one H200.", "ωB97M-V single point (114 atoms): 20 s on one H200."]}